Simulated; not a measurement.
{"conductor": "CoSi2 (fluorite)", "boundary": "Σ9 (114)[1-10] symmetric tilt boundary", "disorientation_deg": 38.9, "series": ["The resistance of grain boundaries in CoSi2 (fluorite): symmetric tilt about [1-10]", "The resistance of grain boundaries in CoSi2 (fluorite): the misorientation of the (114) twin, on other planes through [1-10]", "The resistance of the Σ9 (114)[1-10] symmetric tilt boundary in cubic conductors"], "method": "Landauer transmission at zero bias between two semi-infinite perfect crystals, from plane-wave PAW DFT in our DFT code, in r²SCAN, PBEsol and LAK (the meta-GGA of Lebeda, Aschebrock and Kümmel), all on one structure. The junction's potential comes from a slab of 267 atoms, with about 15 Å or more of each crystal, k-points that span 57 Å or more, Fermi–Dirac occupations at 300 K and no search for lower electronic states. Each crystal's potential comes from a bulk run of its own. The plane waves fade out smoothly around 510 eV in r²SCAN, 390 eV in PBEsol and 570 eV in LAK. The conductance per area, G, is averaged over the electrons' energies at 300 K, with the atoms at rest, and is summed over 386 inequivalent k-points in r²SCAN, which the program refined. With G₁ and G₂ the perfect crystals' ballistic conductances, the specific resistance is 1/G − (1/G₁ + 1/G₂)/2, a formula that takes the arriving electrons' directions to be randomised. 1 fΩ m² is 10⁻¹⁵ Ω m². In r²SCAN, PBEsol and LAK we left out the program's second self-consistent run, at 300 K and on refined k-points.", "structure_found_by": "The clean boundary is flat, ordered and at 0 K. 591 trials on interatomic potentials, ranked by the learned potential PET-MAD, proposed its forms, at the crystal's own composition. r²SCAN relaxed the best in a periodic bicrystal, whose boundaries are about 13 Å apart, and this is the lowest that ended soundly, or the simplest that ties with it. It was then set between two perfect crystals at r²SCAN's lattice, which were held at the offset of that bicrystal's grains, and r²SCAN relaxed the 26 Å between them again, in a slab with about 7 Å or more of each.", "tests": "On 15 ordered grain boundaries in 11 conductors, 25 Å of each crystal in the slab changed the resistance by at most 0.5%. Relaxing a region about 10 Å thicker around each of those boundaries changed its resistance by at most 2%. As a second code, SIESTA with TBtrans repeated 200 of our smaller ordered boundaries in PBEsol, on the same structures and by the same formula. Of those, 95 had a guest, and 183 were drawn at random. It gave no result on 2 more. Our DFT code's whole resistance differed from SIESTA's by a median 1.3%, and by at most 20%.", "lab_check": "We found no usable measurement of the resistance of a boundary or fault in such a compound. On elemental metals' clean boundaries this method missed its lab check, as in earlier studies, since real polycrystals resisted up to several times as much.", "results": {"r²SCAN": {"specific_resistance_fOhm_m2": 1.61, "conductance_per_fOhm_m2": 0.3491, "perfect_crystal's_ballistic_conductance_per_fOhm_m2": 0.799, "percent_of_channels_reflected": 56.3, "program's_estimate_of_the_k_sum's_error_in_the_conductance_percent": 0.6}, "PBEsol": {"specific_resistance_fOhm_m2": 1.59, "conductance_per_fOhm_m2": 0.3539, "perfect_crystal's_ballistic_conductance_per_fOhm_m2": 0.808, "percent_of_channels_reflected": 56.2, "program's_estimate_of_the_k_sum's_error_in_the_conductance_percent": 0.6}, "LAK": {"specific_resistance_fOhm_m2": 1.64, "conductance_per_fOhm_m2": 0.3446, "perfect_crystal's_ballistic_conductance_per_fOhm_m2": 0.791, "percent_of_channels_reflected": 56.4, "program's_estimate_of_the_k_sum's_error_in_the_conductance_percent": 0.6}}, "range_across_methods_as_percent_of_their_mean": 3.1, "resistivity_that_one_such_boundary_across_a_line_every_10_nm_would_add_uOhm_cm": {"r²SCAN": 16.1, "PBEsol": 15.9, "LAK": 16.4}, "copper_calculated_likewise": {"boundary": "Σ5 (210)[001] symmetric tilt boundary", "specific_resistance_fOhm_m2": {"r²SCAN": 0.142, "PBEsol": 0.14, "LAK": 0.146}, "this_boundary's_over_that": {"r²SCAN": 11, "PBEsol": 11, "LAK": 11}}, "the_boundary": {"about": "In r²SCAN, for the clean boundary in the periodic bicrystal. A bond joins unlike atoms within 2.88 Å. An atom is disturbed if its neighbours lie, as a root mean square, over a tenth of the shortest bond from their places in either grain.", "lattice_constants_A": [5.316, 5.316, 5.316], "energy_J_m2": 1.242, "excess_volume_A3_per_A2": 0.3, "repeat's_area_A2": 59.9, "the_boundary's_plane_is": "no mirror or glide plane", "disturbed_atoms_per_nm2": 43.4, "net_bonds_missing_per_nm2": 5.0, "shortest_distances_A": {"bicrystal": {"Co–Co": 2.43, "Co–Si": 2.16, "Si–Si": 2.32}, "bulk": {"Co–Co": 3.76, "Co–Si": 2.3, "Si–Si": 2.66}}}, "its_electrons": {"method": "r²SCAN", "percent_reflected_at_0.15_eV_below_the_Fermi_level_at_it_and_0.15_eV_above": [57, 56, 56], "least_and_most_Bader_charge_e": {"between_the_crystals": {"Si": [0.19, 0.66], "Co": [-1.29, -0.58]}, "in_the_lower_crystal": {"Si": 0.57, "Co": -1.16}}}, "structure": {"repeat_in_the_plane_A": [[3.7587, 0.0, 0.0], [0.0, 15.9466, 0.0]], "lower_crystal": {"fills_the_heights_below_A": 0.446, "vectors_A": [[-3.7587, 0.0, 0.0], [0.0, -15.9466, 0.0], [1.8793, -6.2015, 0.6264]], "atoms_A": [["Co", 1.926, 12.503, 5.144], ["Si", 1.926, 13.832, 7.024], ["Si", 1.926, 16.49, 10.782]]}, "atoms_between_A": [["Si", 1.926, 4.069, 0.756], ["Si", 1.927, 12.064, 0.765], ["Co", 0.047, 8.072, 0.755], ["Si", 0.047, 13.84, 1.391], ["Si", 0.045, 5.857, 1.381], ["Co", 1.927, 1.863, 1.393], ["Si", 1.926, 7.619, 1.999], ["Si", 1.928, 15.6, 2.022], ["Co", 0.048, 11.62, 2.013], ["Si", 0.047, 1.427, 2.646], ["Si", 0.046, 9.403, 2.627], ["Co", 1.924, 5.396, 2.623], ["Si", 1.928, 11.176, 3.263], ["Si", 1.924, 3.187, 3.277], ["Co", 0.049, 15.164, 3.284], ["Si", 0.044, 4.945, 3.869], ["Si", 0.052, 12.949, 3.892], ["Co", 1.925, 8.954, 3.871], ["Si", 1.929, 14.729, 4.546], ["Si", 1.921, 6.732, 4.486], ["Co", 0.044, 2.745, 4.541], ["Si", 0.046, 8.496, 5.111], ["Si", 0.049, 0.535, 5.18], ["Co", 1.932, 12.505, 5.145], ["Si", 1.922, 2.313, 5.81], ["Si", 1.927, 10.284, 5.748], ["Co", 0.041, 6.269, 5.727], ["Si", 0.053, 12.052, 6.389], ["Si", 0.038, 4.062, 6.429], ["Co", 1.929, 0.1, 6.452], ["Si", 1.941, 13.823, 7.033], ["Si", 1.92, 5.809, 6.957], ["Co", 0.047, 9.833, 6.99], ["Si", 0.05, 15.625, 7.717], ["Si", 0.037, 7.614, 7.582], ["Co", 1.915, 3.631, 7.717], ["Co", 0.065, 13.365, 8.285], ["Si", 1.919, 1.428, 8.331], ["Si", 1.927, 9.368, 8.228], ["Co", 1.914, 7.138, 8.796], ["Si", 0.058, 11.125, 8.895], ["Si", 0.036, 3.231, 8.991], ["Si", 1.946, 12.889, 9.513], ["Si", 1.908, 4.971, 9.56], ["Co", 0.037, 1.033, 9.664], ["Si", 0.035, 6.702, 10.004], ["Si", 0.106, 14.705, 10.115], ["Co", 1.937, 10.64, 10.143], ["Si", 1.915, 8.429, 10.693], ["Si", 1.915, 0.632, 10.866], ["Co", 0.023, 4.581, 10.956], ["Co", 1.996, 14.304, 11.376], ["Si", 0.054, 10.149, 11.435], ["Si", 0.021, 2.27, 11.605], ["Si", 1.966, 12.006, 11.913], ["Co", 0.03, 7.825, 11.925], ["Si", 1.901, 4.03, 11.977], ["Si", 0.103, 13.795, 12.615], ["Co", 1.895, 1.885, 13.096], ["Si", 1.892, 15.597, 13.096], ["Si", 0.015, 5.535, 13.148], ["Si", 1.904, 7.685, 13.144], ["Co", 0.087, 11.641, 13.207], ["Si", 1.87, 3.932, 14.294], ["Co", 0.02, 7.651, 14.366], ["Si", 1.946, 11.688, 14.404], ["Si", 3.738, 2.17, 14.616], ["Co", 1.521, 14.021, 14.661], ["Si", 0.036, 9.968, 14.883], ["Co", 3.751, 4.465, 15.319], ["Si", 1.781, 0.401, 15.334], ["Si", 1.897, 8.233, 15.621], ["Si", 3.539, 14.502, 16.004], ["Co", 1.911, 10.428, 16.202], ["Si", 3.751, 6.545, 16.304], ["Co", 3.664, 0.824, 16.5], ["Si", 1.794, 12.725, 16.675], ["Si", 1.865, 4.805, 16.715], ["Si", 3.712, 3.032, 17.229], ["Si", 0.012, 10.931, 17.406], ["Co", 1.872, 6.959, 17.51], ["Si", 1.799, 1.235, 17.866], ["Co", 3.679, 13.202, 17.88], ["Si", 1.866, 9.171, 18.098], ["Si", 3.69, 15.441, 18.464], ["Co", 1.832, 3.423, 18.517], ["Si", 3.748, 7.428, 18.72], ["Si", 1.807, 13.635, 19.167], ["Co", 3.743, 9.651, 19.308], ["Si", 1.842, 5.594, 19.315], ["Si", 3.713, 3.857, 19.814], ["Co", 1.813, 15.854, 19.745], ["Si", 3.708, 11.896, 19.824], ["Si", 1.859, 10.105, 20.532], ["Si", 1.828, 2.111, 20.426], ["Co", 3.721, 6.058, 20.543], ["Si", 3.696, 0.337, 21.031], ["Si", 3.723, 8.293, 21.165], ["Co", 1.829, 12.335, 21.077], ["Si", 1.841, 6.533, 21.776], ["Si", 1.824, 14.551, 21.672], ["Co", 3.708, 2.539, 21.699], ["Si", 3.709, 12.759, 22.339], ["Si", 3.713, 4.733, 22.391], ["Co", 1.843, 8.759, 22.391], ["Si", 1.829, 2.984, 22.964], ["Si", 1.834, 10.995, 22.972], ["Co", 3.704, 14.976, 22.939], ["Si", 3.72, 9.212, 23.63], ["Si", 3.707, 1.229, 23.592], ["Co", 1.833, 5.192, 23.633], ["Si", 1.827, 15.403, 24.207], ["Si", 1.835, 7.416, 24.256], ["Co", 3.714, 11.433, 24.227], ["Si", 3.713, 5.654, 24.871], ["Si", 3.711, 13.653, 24.84], ["Co", 1.829, 1.662, 24.851], ["Si", 1.834, 11.87, 25.484], ["Si", 1.832, 3.87, 25.501], ["Co", 3.713, 7.87, 25.492], ["Si", 3.709, 2.112, 26.102], ["Si", 3.712, 10.09, 26.105], ["Co", 1.832, 14.082, 26.101]], "upper_crystal": {"fills_the_heights_above_A": 26.426, "vectors_A": [[3.7587, 0.0, 0.0], [0.0, 15.9466, 0.0], [-1.8793, 6.2015, 0.6264]], "atoms_A": [["Co", 1.832, 3.443, 18.595], ["Si", 1.832, 2.115, 20.475], ["Si", 1.832, -0.543, 24.233]]}}, "run_times": ["r²SCAN relaxation between two leads, in our DFT code (189 atoms): 423 s on 32 vCPUs (AMD EPYC).", "r²SCAN transmission in our DFT code (267 atoms): 229 s on one H100.", "PBEsol transmission in our DFT code (267 atoms): 197 s on one H100.", "LAK transmission in our DFT code (267 atoms): 290 s on one H100."]}